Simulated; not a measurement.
{"material": "amorphous Zn₅₆Si₂₄In₁₂Ga₈ oxide", "nominal_atomic_percent": {"Ga": 3.42, "In": 5.13, "O": 57.26, "Si": 10.26, "Zn": 23.93}, "how_its_cells_were_made": "The learned potential PET-MAD-S 1.6 cooled 6 melts of about 99 atoms (starting temperature 3300 to 4000 K) at 73 to 88 K/ps, with its pressure corrected to DFT's, to 45% of their starting temperature, and then to 300 K in a few ps. VASP, in r²SCAN+rVV10 without spin, then relaxed each glass's atoms and volume at 0 K. Springs kept the hot anions from pairing. So fast a quench leaves more disorder than a real glass has, and the composition may really crystallise or unmix.", "cell": "Number 2 of 6. One cell's values scatter about the glass's.", "atoms_in_the_cell": {"Ga": 3, "In": 5, "O": 55, "Si": 10, "Zn": 23}, "structure": {"method": "A learned potential's quench, last relaxed in r²SCAN+rVV10 by our DFT code.", "cubic_cell_side_angstrom": 10.584, "positions_angstrom": {"Ga": [[0.64, 10.32, 5.02], [3.05, 8.3, 2.38], [2.63, 0.64, 0.94]], "In": [[9.52, 0.68, 10.41], [1.39, 9.86, 8.11], [3.61, 3.51, 0.74], [8.56, 3.05, 8.26], [8.05, 2.96, 2.92]], "O": [[4.55, 4.49, 2.34], [8.08, 4.19, 9.94], [1.73, 9.32, 6.13], [4.3, 7.13, 6.37], [7.18, 7.87, 0.52], [9.56, 10.38, 6.0], [3.23, 10.14, 2.41], [1.61, 7.97, 1.39], [4.77, 2.21, 7.4], [7.05, 0.79, 6.24], [0.03, 7.58, 7.18], [1.12, 1.31, 4.28], [4.6, 7.66, 1.71], [8.93, 9.7, 1.31], [7.81, 8.33, 3.15], [6.17, 6.43, 8.16], [0.81, 0.22, 0.98], [6.06, 0.05, 2.3], [10.13, 9.93, 8.89], [5.29, 6.01, 4.21], [10.37, 2.37, 9.22], [6.27, 3.45, 4.16], [4.09, 7.93, 8.86], [3.03, 7.52, 4.1], [0.07, 8.99, 3.88], [7.33, 9.02, 7.8], [1.28, 3.64, 6.29], [2.37, 3.46, 9.27], [0.13, 6.26, 4.56], [9.16, 2.41, 6.36], [9.52, 7.07, 1.65], [4.53, 10.22, 7.64], [9.21, 6.81, 9.27], [5.53, 9.9, 9.99], [9.52, 2.13, 1.49], [4.04, 0.94, 5.27], [2.31, 1.07, 7.37], [9.37, 4.12, 3.85], [7.62, 1.33, 9.46], [7.2, 5.2, 1.45], [6.79, 2.67, 1.29], [9.49, 5.05, 7.35], [4.13, 1.54, 0.37], [1.08, 5.82, 8.8], [2.94, 5.5, 0.06], [5.34, 8.74, 4.65], [7.95, 7.21, 5.82], [2.8, 9.99, 9.71], [5.41, 4.09, 10.18], [3.74, 5.39, 8.14], [3.77, 3.85, 4.87], [0.12, 4.89, 1.03], [6.85, 3.89, 7.17], [1.93, 2.5, 1.49], [8.45, 1.17, 4.06]], "Si": [[10.24, 6.3, 8.1], [4.5, 7.34, 4.78], [4.24, 9.54, 9.11], [6.83, 4.01, 0.38], [3.86, 0.97, 6.88], [2.48, 5.06, 9.15], [4.63, 6.76, 7.89], [8.36, 8.18, 1.61], [4.91, 4.37, 3.92], [8.58, 1.07, 5.7]], "Zn": [[7.37, 7.63, 9.19], [0.42, 3.14, 0.33], [0.45, 1.63, 2.56], [1.33, 6.3, 0.77], [0.29, 9.23, 1.97], [6.0, 1.1, 0.48], [1.19, 2.66, 7.88], [7.54, 5.62, 6.71], [7.8, 10.3, 3.05], [6.76, 0.23, 8.18], [1.28, 7.6, 5.25], [5.62, 6.15, 1.91], [9.03, 5.67, 0.29], [10.28, 5.47, 2.86], [9.21, 7.56, 4.43], [10.28, 4.32, 5.54], [6.68, 8.63, 6.01], [9.24, 8.97, 7.42], [2.33, 2.64, 5.04], [6.04, 2.55, 5.88], [4.65, 10.53, 3.74], [5.24, 3.85, 8.29], [5.71, 9.08, 1.2]]}}, "density": {"method": "The volume that VASP's r²SCAN+rVV10 gave after the learned potential's quench.", "known_error": "It was 4% from the measured density (root mean square) in 45 oxide glasses and dense films.", "g_per_cm3": 4.83}, "thermal_conductivity": {"method": "Calculated by the harmonic theory of Allen and Feldman, in r²SCAN+rVV10 without spin, by our plane-wave PAW DFT code. That relaxed the cell's atoms again at its volume, to 0.003 eV/Å, and found its force constants by perturbation theory, at 500 eV and Γ. They were interpolated to 4×4×4 wavevectors, with the long-ranged forces of the Born charges. A mode's diffusivity sums its couplings to the others by the heat flux, and we gave that sum's delta function a Gaussian's standard deviation of 1.1 meV, which is four spacings of the lower half of the modes. The modes have Bose–Einstein statistics, and the structure is frozen at every temperature. Anharmonicity, the long free paths of sound waves, any electrons' heat and a film's interfaces are left out.", "known_error": "It usually reads low, and it failed its check on films. For about 55 bulk oxide glasses at room temperature, it gave a median 0.8 of the measured value, and 0.65 to 1.1 for eight in ten. About a quarter of those were measured as diffusivities, which we multiplied by our own heat capacities. For 19 oxide and nitride films the median was 0.8 too, but that range was 0.5 to 1.6, and it predicted the changes between one laboratory's films no better than assuming none. In–Zn and In–Ga–Zn oxides read 0.45 to 0.75, and no oxide of Hf or Zr could be checked. Other temperatures are nearly unchecked, and the cold values can be much lower still, as Si₃N₄'s was at 100 K.", "at_300_k_w_per_m_k": 0.69, "along_x_y_and_z_at_300_k_w_per_m_k": [0.656, 0.743, 0.672], "by_temperature_w_per_m_k": {"100 K": 0.426, "150 K": 0.537, "200 K": 0.608, "250 K": 0.656, "300 K": 0.69, "400 K": 0.734, "500 K": 0.759, "600 K": 0.774}}, "dielectric_response": {"method": "Perturbation theory in r²SCAN+rVV10 by our DFT code, on a shifted 2×2×2 mesh, with the ions' part from the harmonic modes at Γ. One soft mode can dominate that part in a cell.", "known_error": "These weren't themselves checked against measurements. In 356 oxide cells both constants were a median 2% above those of a method in VASP, whose static constant erred by about 25% against measured oxides. That one was 1.6 to 1.8 times too high for five of nine films with much La or Zr, and only 0.4 to 0.6 of the four highest measured constants, those of Nb₂O₅, SrTa₂O₆, LaLuO₃ and a bismuth borate.", "electronic_dielectric_constant": 3.46, "static_dielectric_constant": 12.2, "mean_born_charges_e": {"Ga": 2.75, "In": 3.2, "O": -1.9, "Si": 3.23, "Zn": 2.09}}, "run_times": ["r²SCAN+rVV10 relaxation, perturbation theory with a field and Allen–Feldman sums in our DFT code (96 atoms): 558 s on 16 vCPUs (AMD EPYC)."]}